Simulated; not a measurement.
{"formula": "TlBaNpS4", "space_group": "I4mm", "property": "magnetic ground state among collinear orders", "method": {"name": "r²SCAN+rVV10", "program": "dft", "known_error": "On compounds of Ce, Yb and the actinides in our tests, it told rightly whether a magnet has a net moment or is an antiferromagnet in 29 of 41, and gave moments to 30 of 43 that have no magnetic order."}, "notes": ["The moments are spins alone, and a site's is that within a sphere whose radius is about 0.4 of its atom's shortest bond.", "A label such as S1 counts that element's sites, in the structure's order.", "The values with spin–orbit coupling rest on a further run, with no atom moved and the spins started along c. All the others leave it out. A small change in an actinide's spin doesn't show that the coupling matters little.", "A partly filled 5f shell has several states in r²SCAN, and a calculation can end in one that is up to 0.1 eV per atom above the lowest, with another gap and another ranking of the magnetic orders.", "The moments on neptunium are the spins alone, without the orbital moment, which opposes the spin and is usually as large or larger. The real moments on neptunium, and their order, may be quite different, or they may vanish.", "r²SCAN puts the filled 5f levels of neptunium too high and the empty ones too low, so the real gap may be much wider than r²SCAN's.", "With spin–orbit coupling a gap in r²SCAN+rVV10 is usually too narrow, so it needn't be nearer the real one than the gap without."], "caution": "Some of these results are doubtful; see the notes after them.", "structure": {"cell": {"a": 5.187, "c": 15.464}, "sites": [["Tl", "2a", 0, 0, 0], ["Ba", "2a", 0, 0, 0.2785], ["Np", "2a", 0, 0, 0.639], ["S", "2a", 0, 0, 0.4782], ["S", "2a", 0, 0, 0.8037], ["S", "4b", 0, 0.5, 0.1473]], "relaxed_in": "r²SCAN+rVV10", "starting_structure": "a calculated one from the Alexandria database"}, "values": {"magnetic_order": "antiferromagnetic", "kind_of_order_is_decided_in_this_method": false, "net_moment_μB_per_formula_unit": 0.0, "site_moments_μB": {"Np": [2.23, -2.23], "S1": [0.14, -0.14], "S2": [0.13, -0.13], "S3": [0.05, -0.05, 0.0]}, "with_spin_orbit": {"sizes_of_spin_moments_μB": {"Np": 2.06}}, "without_it_on_the_same_k_points": {"sizes_of_spin_moments_μB": {"Np": 2.23}}, "list_of_orders_from_another_structure_or_filling": [{"order": "the ground state's order (spins opposed in half of the Np–Np pairs at 5.13 Å and half at 8.62 Å)", "energy_meV_per_magnetic_atom": -196}, {"order": "parallel spins", "energy_meV_per_magnetic_atom": 0}, {"order": "spins opposed in none of the Np–Np pairs at 5.13 Å and all at 8.62 Å", "energy_meV_per_magnetic_atom": 3.5}, {"order": "spins opposed in all of the Np–Np pairs at 5.13 Å and half at 8.62 Å", "energy_meV_per_magnetic_atom": 33}]}, "ground_state": {"method": "r²SCAN+rVV10", "program": "dft", "energy_above_hull_meV_per_atom": 151}, "notes_on_the_results": {"notes": ["By their coarse meshes of k-points, the list's energies can be several meV off.", "The runs in the list of orders had another structure, spin state or filling of the orbitals than the ground state, so their energies don't measure the coupling of its spins.", "The magnetic order is undecided, since the states that were compared may fill their orbitals differently. The values are for the one that ends lowest. Spins are opposed in half of the Np–Np pairs at 5.19 Å and in all at 7.33 Å. The spins form alternating (101) layers, 4.9 Å apart. The pairs that S bridges at over 140° are Np–S–Np at 5.19 Å (174°), half opposed.", "This is the lowest state found from seven collinear starts. The list's distances and energies, per Np, are from rougher runs with fewer k-points, on the structure to which parallel spins first relaxed. With the two compared states relaxed and with the full k-points, this state lies 93 meV per Np below parallel spins. The list leaves out the state without moments, which lies at +858. In the list, the states at 0 and +3.5 are metals.", "The starting structure's symmetry leaves electrons in a partly filled degenerate level, which this order's lower symmetry splits. Parallel spins weren't found with it split alike, so the difference between the two isn't a coupling of spins alone.", "Spin–orbit coupling, which the search of orders leaves out, splits an f shell's levels by itself, so the real crystal may gain nothing by distorting.", "In its magnetic order, a distortion strains the crystal by up to 0.5% and shifts atoms by up to 0.03 Å, which is averaged out in the structure that is given.", "A run with spin–orbit coupling can settle in several states, so it was started both afresh and from the saved density of a run without the coupling. The start from the density gives the values with the coupling, since it ended 89 meV per Np atom below the fresh start, which had a gap of 0.11 eV. These starts can't rule out a still lower state. Each run that read the density was on the DFT code, and its time includes a repeat of the run that saved it."]}}